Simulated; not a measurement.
{"formula": "LaGa2", "space_group": "P6/mmm", "property": "optical response and colour of a metal", "method": {"name": "r²SCAN", "program": "dft", "known_error": "In our tests on 21 metals, its reflectance near 633 nm missed the measured one by 4 percentage points in the median, but by 19 to 28 in copper, TiN and AuAl₂, and in an earlier test by 38 in VN."}, "notes": ["The spectrum is that of independent particles, without local fields or spin–orbit coupling. The free electrons' damping isn't calculated, but taken as 0.1 eV. The transitions between bands are smeared by 0.1 eV, and their lifetimes, which would smooth peaks and dips, are left out.", "A reflectance is a flat surface's at normal incidence, and the colour is that of its mirror reflection in daylight. They and ε are means over polarisations. The film is free-standing and has that mean ε, and the sunlight is AM1.5G. The sphere is far smaller than the wavelength, and a value for a range is a mean over photon energy. The dip is the lowest clear local minimum from 390 to 750 nm, and its place is only rough.", "r²SCAN misplaces the f levels of La, so the transitions from or to them are unreliable.", "The lowest plasmon is taken as the first energy at which ε₁ rises through zero with an ε₂ under 2, or under 5 if that zero is sharp. The strongest peak of energy loss can lie far higher. Over 8 eV ε₁ often grazes zero, so the plasmon can be many eV wide, and another zero could have counted. Its energy hasn't been tested against measurement."], "structure": {"cell": {"a": 4.296, "c": 4.49}, "sites": [["La", "1a", 0, 0, 0], ["Ga", "2d", "1/3", "2/3", 0.5]], "relaxed_in": "r²SCAN", "starting_structure": "a measured one from the Crystallography Open Database"}, "values": {"unscreened_plasma_energy_of_free_electrons_eV": 3.83, "least_unscreened_plasma_energy_over_polarisations_eV": 3.31, "polarisation_of_plasmon_and_onset": "across c", "lowest_plasmon_eV": 12.99, "interband_onset_eV": null, "reflectance_percent": {"450 nm": 47, "550 nm": 43, "633 nm": 44, "650 nm": 45}, "permittivity_at_633_nm": {"ε1": 3.4, "ε2": 14}, "dip_in_reflectance": {"wavelength_nm": 570, "reflectance_percent": 42}, "interband_ε2": {"0.5 eV": 5.5, "0.75 eV": 8.4, "1 eV": 13, "1.25 eV": 17, "1.5 eV": 33, "2 eV": 13, "3 eV": 15, "5 eV": 9.3}, "colour_CIELAB": {"L*": 72, "a*": 2, "b*": -4, "C*": 4}, "sunlight_absorbed_by_an_opaque_piece_percent": 51, "daylight_through_a_10_nm_film_percent": 31, "width_of_hyperbolic_range_eV": 0.0, "absorption_of_a_small_sphere_in_water_um2_per_um3": {"400 to 700 nm": 14, "700 to 1350 nm": 4.6}, "mean_interband_ε2_from_800_to_2500_nm": 15}, "ground_state": {"method": "r²SCAN", "program": "dft", "energy_above_hull_meV_per_atom": 0, "magnetic_order": "none"}, "notes_on_the_results": {"notes": ["The free electrons' plasma energy is 3.83 eV (4.1 across c and 3.3 along c). The plasmon is given for light polarised across c, where the crystal conducts best. That polarisation's ε₁ first rises through zero at 0.72 eV, but with an ε₂ of 11 that is too damped to count as a plasmon. The lowest zero that is sharp, or has little loss, is the plasmon at 12.99 eV.", "Up to 8 eV, the mean ε₂ of the transitions between bands has local peaks of 34 at 1.5 eV and 17 at 2.8 eV. For light polarised across c, the ε₂ of the transitions between bands is already over 1 at 0.3 eV, the lowest energy that is looked at, so no onset is given. A clear window, in which it stays under 1 just above the plasmon, is looked for only where the plasmon lies under 5 eV.", "At 633 nm, depending on the polarisation, it reflects 45% across c and 40% along c, a contrast of 5 points.", "The absorption of a small sphere of it in water has no strong, clear peak between 0.5 and 5 eV, but rises to 55 μm² per μm³ by 5 eV. The sphere's plasmon needs ε₁ near −3.5 and a small ε₂.", "From 2.83 eV to 5.26 eV, ε₁ is negative for one polarisation and positive for another, and that is the widest of several such stretches. But to count as hyperbolic it has to be larger in size than ε₂ in both, and no such range is 0.05 eV wide. Within that stretch it comes nearest at 3.86 eV, where ε is −2.5 + 12i across c and 2.2 + 11i along c."]}, "run_times": {"this_property": ["r²SCAN single point with independent-particle optics (3 atoms, 10×10×10 k-mesh, 33 empty bands): 3.2 min on 4 vCPUs (AMD EPYC)."]}}